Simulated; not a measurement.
{"formula": "Sr2B5O9(OH)·H2O", "space_group": "P1", "property": "refractive index and optical absorption", "method": {"name": "r²SCAN by independent particles, moved to HSE06's gap, without excitons, local fields, phonons or spin–orbit coupling", "program": "dft", "known_error": "In our tests on 54 crystals with direct gaps over 1.2 eV, it missed the refractive index measured below the gap by 3% on average, while Abbe numbers were about a quarter too high, and absorption near the edge was often only half the measured."}, "notes": ["The onsets share the error of HSE06's gap. In our tests on 19 crystals other than halides to which it gave over 6 eV, HSE06 missed the measured gap, mostly an edge of absorption, by 0.65 eV on average, and was usually too narrow.", "The remaining notes are on the crystal's structure and ground state.", "The gap in r²SCAN is typically 20 to 30% too narrow, by our tests."], "structure": {"cell": {"a": 6.495, "b": 6.512, "c": 11.329, "alpha": 88.33, "beta": 86.12, "gamma": 61.37}, "sites": [["Sr", "1a", 0, 0, 0], ["Sr", "1a", 0.0033, 0.813, 0.4759], ["Sr", "1a", 0.4132, 0.9532, 0.6879], ["Sr", "1a", 0.4126, 0.4544, 0.1946], ["H", "1a", 0.925, 0.6468, 0.7259], ["H", "1a", 0.9633, 0.2597, 0.2273], ["H", "1a", 0.8685, 0.2076, 0.7617], ["H", "1a", 0.8976, 0.7481, 0.2353], ["H", "1a", 0.9232, 0.9395, 0.7349], ["H", "1a", 0.9198, 1.0316, 0.233], ["B", "1a", 0.3119, 0.3432, 0.9563], ["B", "1a", 0.353, 0.1617, 0.4163], ["B", "1a", 0.4028, 0.4138, 0.7477], ["B", "1a", 0.4158, 0.9181, 0.2393], ["B", "1a", 0.4949, 0.6029, 0.9089], ["B", "1a", 0.493, 0.4109, 0.5218], ["B", "1a", 0.5301, 0.9153, 0.0144], ["B", "1a", 0.5754, 0.7247, 0.4329], ["B", "1a", 0.8715, 0.5236, 0.9949], ["B", "1a", 0.9055, 0.3313, 0.4746], ["O", "1a", 0.0163, 0.7919, 0.2487], ["O", "1a", 0.0963, 0.3571, 0.0148], ["O", "1a", 0.1381, 0.1691, 0.4789], ["O", "1a", 0.3097, 0.3139, 0.8276], ["O", "1a", 0.3185, 0.5623, 0.9772], ["O", "1a", 0.3363, 0.1367, 0.2852], ["O", "1a", 0.3727, 0.372, 0.4266], ["O", "1a", 0.3987, 0.3584, 0.6333], ["O", "1a", 0.4004, 0.881, 0.1228], ["O", "1a", 0.4413, 0.8475, 0.9156], ["O", "1a", 0.441, 0.6571, 0.5192], ["O", "1a", 0.497, 0.5499, 0.7811], ["O", "1a", 0.5033, 0.7252, 0.3109], ["O", "1a", 0.5109, 0.1457, 0.0079], ["O", "1a", 0.5511, 0.9525, 0.4603], ["O", "1a", 0.7306, 0.4449, 0.9512], ["O", "1a", 0.7499, 0.2541, 0.5118], ["O", "1a", 0.7867, 0.7529, 0.0234], ["O", "1a", 0.8305, 0.5535, 0.4344], ["O", "1a", 0.8507, 0.2111, 0.2076], ["O", "1a", 0.8512, 0.7934, 0.6846], ["O", "1a", 0.9887, 0.0471, 0.7706]], "relaxed_in": "r²SCAN", "starting_structure": "a measured one from the Crystallography Open Database"}, "values": {"refractive_index_at_long_wavelengths": 1.6, "electronic_permittivity": 2.57, "refractive_index_at_589_nm": 1.61, "refractive_index_at_589_nm_by_polarisation": {"at 45° from c": 1.6, "at 46° from c": 1.61, "at 4° from b": 1.63}, "birefringence_at_long_wavelengths": 0.033, "birefringence_at_589_nm": 0.034, "abbe_number": 85, "onset_of_direct_absorption_at_1_per_μm_eV": 7.35, "onset_above_band_gap_eV": 0.4, "onset_of_direct_absorption_at_10_per_μm_eV": 8.52, "direct_absorption_at_589_nm_per_μm": 0, "efficiency_of_an_ideal_solar_cell_0.5_μm_thick_by_direct_absorption_percent": 0.0}, "ground_state": {"method": "r²SCAN", "program": "dft", "energy_above_hull_meV_per_atom": 0, "magnetic_order": "none"}, "notes_on_the_results": {"notes": ["Every transition is moved up by 1.21 eV, which makes the least direct gap 7.00 eV, as in HSE06. The band gap in HSE06 is 6.95 eV, and without phonons nothing is absorbed between the two.", "The transition across r²SCAN's least direct gap, at Γ, is forbidden or nearly so: its Kane energy 2|p|²/m is under 0.01 eV. The first transition at that point whose mean Kane energy is 1 eV or more lies 2.75 eV higher.", "Direct absorption that is under 1 per μm, but can still matter in a thick piece, begins at the least direct gap of 7.00 eV.", "Some polarisation reaches 1 per μm at 7.27 eV, and at 7.51 eV all of them do, a spread of 0.24 eV. The first polarisation lies at 16° from c and the last at 36° from b, 88° apart.", "Up to 14 eV, the mean ε₂, smoothed, has a peak of 2.7 at 11.5 eV."]}, "run_times": {"this_property": ["HSE06 single point with band energies (42 atoms, 18 k-points, bands at 6 k-points): 54 s on 16 vCPUs (AMD EPYC).", "r²SCAN single point with independent-particle optics, 2 runs (42 atoms, 60 k-points): 46 s (1 k-point for the optics, 94 empty bands) and 7.5 min (128 empty bands) on 16 vCPUs (AMD EPYC).", "Together these used 2.4 vCPU-hours."]}}